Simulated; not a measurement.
{"formula": "NiWO4", "space_group": "P2/c", "property": "relaxed structure and ground state", "method": {"name": "r²SCAN0", "program": "dft", "in_general": "The crystal is relaxed with density functional theory in a plane-wave PAW code, using r²SCAN0, a hybrid of r²SCAN with a quarter of exact exchange, with spin. DFT starts from a learned potential's guess (PET-MAD or PET-OMat) where that lies near the starting structure, and from the starting structure too where the guess goes far. A few collinear magnetic orders are tried wherever a moment survives, and the relaxation keeps the starting symmetry unless such an order lowers it. All this is at 0 K, for perfectly ordered crystals, without zero-point energy, spin–orbit coupling, a Hubbard U or long-range dispersion forces. Here r²SCAN relaxes each crystal first and searches its magnetic orders. r²SCAN0 then relaxes it again on a coarser k-mesh, and its energy is corrected to the usual mesh by the change that r²SCAN shows between the two. In HSE06, where we tested it, that leaves an error of about 2 meV per atom in an insulator, and up to 20 in a metal. Where both functionals give a crystal no moments and a gap of over 0.15 eV, and r²SCAN shows that the coarser mesh displaces its structure, that is corrected in the same way.", "caveats": ["Elemental Ni's magnetic order and energy are in doubt, since its d orbitals have several states. In our tests in HSE06, a ferromagnet of lower symmetry lay 0.05 eV per atom below the cubic one that was compared."]}, "notes": ["Elemental Ni's magnetic order and energy are in doubt, since its d orbitals have several states. In our tests in HSE06, a ferromagnet of lower symmetry lay 0.05 eV per atom below the cubic one that was compared."], "values": {"volume_Å3_per_atom": 10.53, "density_g_per_cm3": 8.06, "formation_energy_eV_per_atom": -2.183, "band_gap_eV": 5.42, "least_direct_gap_eV": 5.5, "magnetic_order": "antiferromagnetic", "net_spin_moment_μB_per_formula_unit": 0.0, "largest_atomic_spin_moment_μB": 1.75}, "structure": {"cell": {"a": 4.592, "b": 5.643, "c": 4.878, "beta": 89.91}, "sites": [["Ni", "2e", 0, 0.1599, 0.25], ["W", "2f", 0.5, 0.6809, 0.25], ["O", "4g", 0.2431, 0.1232, 0.5977], ["O", "4g", 0.2817, 0.3923, 0.0671]], "relaxed_in": "r²SCAN0", "starting_structure": "a measured one from the Crystallography Open Database", "before_relaxation": {"space_group": "P2/c", "cell": {"a": 4.599, "b": 5.661, "c": 4.907, "beta": 90.03}, "sites": [["Ni", "2e", 0, 0.1616, 0.25], ["W", "2f", 0.5, 0.6786, 0.25], ["O", "4g", 0.2356, 0.1228, 0.6047], ["O", "4g", 0.2759, 0.3895, 0.0796]]}}, "measured": ["Measured at an unlisted temperature: a = 4.599 Å, b = 5.661 Å, c = 4.907 Å and β = 90.03° (Weitzel, Zeitschrift für Kristallographie 144, 238, 1976; COD 8103678). The relaxed volume is 1.1% smaller. In the measured cell, the relaxed fractional coordinates put every atom within 0.07 Å of its measured place."], "notes_on_the_results": {"notes": ["Relaxed NiWO₄: space group P2/c, 12 atoms in the primitive cell, 10.53 Å³ per atom, 8.06 g/cm³", "Neighbours: Ni has 6 O (2 at 2.04, 2 at 2.05 and 2 at 2.09 Å) [NiO₆ octahedron, angles 80 to 100°]. W has 6 O (2 at 1.78, 2 at 1.89 and 2 at 2.11 Å) [WO₆ octahedron, uneven bonds, angles 75 to 103°]. O1 has 1 W at 1.78 Å and 2 Ni at 2.04 and 2.09 Å. O2 has 2 W at 1.89 and 2.11 Å and 1 Ni at 2.05 Å. The shortest Ni–Ni distance is 3.03 Å, W–W 3.18 Å and Ni–W 3.47 Å.", "Formation energy: −2.183 eV per atom, from fcc Ni (space group Fm-3m, antiferromagnetic in the lowest state that our search found in r²SCAN0, unlike the real metal), bcc W (space group Im-3m) and O₂ molecules.", "Magnetism: antiferromagnetic, with no net moment. Spins are parallel out to 4.55 Å, and opposed in all of the Ni–Ni pairs at 4.59 Å and in none at 4.88 Å. The spins form alternating (100) layers, 4.6 Å apart. The moments within atomic spheres, whose radii are about 0.4 of each atom's shortest bond and so grow with it, are Ni ±1.75, O1 ±0.04 μB. r²SCAN searched the magnetic orders from 13 collinear starts, and its best with opposed spins was then relaxed in r²SCAN0, as were parallel spins. In r²SCAN0 it lies 5.7 meV per Ni below them. In r²SCAN itself, the best order with opposed spins lies 16.1 meV per Ni below parallel spins.", "r²SCAN had relaxed the crystal to 10.60 Å³ per atom.", "Band gap (r²SCAN0): 5.42 eV, indirect. The least direct gap is 5.50 eV. That is in the zone of the magnetic cell, which is twice as large as the crystal's primitive cell and folds its bands. On this structure r²SCAN's gap is 2.27 eV, and its least direct gap is 2.39 eV."]}, "run_times": {"this_calculation": ["r²SCAN single point, 16 runs: from 4 s (12 atoms, 48 k-points, light settings) to 21 s (12 atoms, 72 k-points, spin-polarised) on 4 vCPUs (Intel Xeon), summing to 3.9 min.", "r²SCAN single point, 9 runs (spin-polarised): from 7 s (24 atoms, 24 k-points, light settings) to 57 s (12 atoms, 300 k-points) on 16 vCPUs, summing to 3.1 min.", "r²SCAN relaxation (12 atoms, 72 k-points, spin-polarised, 8 steps): 46 s on 16 vCPUs (Intel Xeon).", "r²SCAN0 single point, 4 runs (spin-polarised): from 3.0 min (12 atoms, 48 k-points) to 7.7 min (24 atoms, 24 k-points) on 16 vCPUs (Intel Xeon), summing to 21 min.", "PBEsol+U single point, 2 runs (spin-polarised): 5 s (12 atoms, 24 k-points) and 8 s (24 atoms, 12 k-points) on 4 vCPUs (Intel Xeon).", "r²SCAN0 relaxation, 2 runs (spin-polarised, 9 steps): 17 min (24 atoms, 24 k-points) and 19 min (12 atoms, 48 k-points) on 16 vCPUs (Intel Xeon).", "r²SCAN single point with band energies, 2 runs (24 atoms, 150 k-points, spin-polarised): 32 s (bands at 37 k-points) and 36 s (bands at 93 k-points) on 16 vCPUs (AMD EPYC).", "r²SCAN0 single point with band energies (24 atoms, 36 k-points, bands at 5 k-points, spin-polarised): 7.0 min on 16 vCPUs (AMD EPYC).", "Together these used 19 vCPU-hours."]}}